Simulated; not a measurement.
{"material": "Pm-3m HoHg(110) on C2/m Ni₃Sn₄(001)", "family": "joints between two conductors", "design": {"substrate": "Ni3Sn4", "film": "HoHg", "fit": 1}, "method": "One abrupt interface between two stoichiometric slabs in vacuum, at 0 K, with the film strained to the substrate. Each crystal was relaxed beforehand in r²SCAN+rVV10 in VASP. The learned potential PET-MAD ranked its faces and endings, and with D3 chose the arrangement, and but for a ferromagnet set the film's thinning and inner displacements and each slab's far face, which DFT holds as they are. r²SCAN+rVV10 in our DFT code (PAW, 480 eV, dipole correction) relaxed up to 6 Å on each side of the interface, and the same atoms of each slab alone, for up to three pairs of endings. The values are those of the pair with the highest work of separation less what its two cuts cost in the potential.", "check_against_measurements": {"summary": "The works were compared with published values for 30 pairs. The 6 pairs of solid elements, whose values rest on estimated surface energies, were 0.27 J/m² off (root mean square), but the 24 of a metal on a carbide, nitride or boride, mostly measured as liquid drops and then raised by 28% (the median by which the solid metals' calculated surface energies exceed their liquids' measured surface tensions), were 1.3 J/m² too high on average, and their differences hardly beat predicting none (1.15 against 1.26 J/m²). The work functions of 41 faces, nearly all of elements, were 0.31 eV off, and 0.11 eV too low on average. Works between other compounds, and the distance, are unchecked. About a fifth of the library was added after this comparison: most of its magnets, ordered alloys and semimetals, every crystal of over 24 atoms, and those with Pr, Nd or a noble gas.", "properties": {"work of separation": {"bar": "missed, with an error in a change of 1.18 J/m², against a bar of 0.45 and 1.44 for predicting no change", "least_change_taken_as_resolved": "1.45 J/m²"}, "contact potential": {"bar": "missed, with an error in a change of 0.41 eV, against a bar of 0.30 and 0.82 for predicting no change", "least_change_taken_as_resolved": "0.45 eV"}}}, "known_limit": "Where our DFT code holds a lanthanide's 4f shell in the core, it uses pslibrary's PAW files with an added f projector. That projector was set by agreement with VASP, so a repeat in VASP isn't wholly independent.", "warnings": ["The 4f electrons of Ho are held in the core, as for a trivalent atom.", "Nothing tests whether the two crystals would react, or whether this interface could be grown. Other faces, endings or oxygen contents can give very different values."], "substrate": {"formula": "Ni3Sn4", "space_group": "C2/m", "lattice_lengths_A": [12.135, 4.041, 5.201], "face": "(001)", "cells_in_the_ending": 1, "outer_planes_before_relaxing": "NiSn, Sn at 0.7 Å, Ni at 1.7 Å, Sn at 2.6 Å", "bare_work_function_eV": 4.43}, "film": {"formula": "HoHg", "space_group": "Pm-3m", "lattice_lengths_A": [3.66, 3.66, 3.66], "face": "(110)", "cells_in_the_ending": 1, "outer_planes_before_relaxing": "HoHg, HoHg at 2.6 Å", "bare_work_function_eV": 3.76}, "fit": "4 cells of HoHg(110) on 3 of Ni₃Sn₄(001), with [1-11] along [1-10], in 73.6 Å² and 103 atoms; the film is strained by +1.5% and −4.4% in the plane and +1.1% along its normal", "values": {"work_of_separation_J_per_m2": 2.27, "shortest_distance_across_A": 2.47, "contact_potential_eV": -0.68}, "standard_errors": {}, "definitions": {"work_of_separation_J_per_m2": "The energy to part the interface into two relaxed slabs, with the film still strained.", "shortest_distance_across_A": "The shortest distance between an atom of the substrate and one of the film.", "contact_potential_eV": "The film's work function less the substrate's, on the bare faces that join."}, "search": ["the learned potential PET-MAD, with D3's dispersion, relaxed 32 placings, and has a work of separation of 2.35 J/m² for this one", "Ni₃Sn₄ ends, before relaxing and in one cell of its face, in NiSn, Sn at 0.7 Å, Ni at 1.7 Å, Sn at 2.6 Å", "HoHg ends, before relaxing and in one cell of its face, in HoHg, HoHg at 2.6 Å", "the potential has no spin, and was given Y in place of Ho"], "other_endings": [], "bonding": "shortest distance across 2.47 Å (Ho–Ni, the film's atom first); contacts within 1.17 times their covalent radii and 0.7 Å of both atoms' shortest: Ho–Ni 8.2 per nm² at 2.47–3.57 Å, Hg–Ni 2.7 per nm² at 2.70 Å, Hg–Sn 4.1 per nm² at 3.00–3.09 Å, Ho–Sn 10.9 per nm² at 3.01–3.42 Å", "structure": {"cell_A": [[2.02, 6.068, 0.0], [-10.102, 6.068, 0.0], [0.0, 0.0, 40.32]], "symbols": "Ni Sn Sn Ni Sn Sn Ni Ni Sn Sn Ni Sn Sn Ni Ni Sn Sn Ni Sn Sn Ni Ni Sn Sn Ni Sn Sn Ni Ni Sn Sn Ni Sn Sn Ni Ni Sn Sn Ni Sn Sn Ni Ni Sn Sn Ni Sn Sn Ni Ni Sn Sn Ni Sn Sn Ni Ni Sn Sn Ni Sn Sn Ni Ho Hg Ho Hg Ho Hg Ho Hg Ho Hg Ho Hg Ho Hg Ho Hg Ho Hg Ho Hg Ho Hg Ho Hg Ho Hg Ho Hg Ho Hg Ho Hg Ho Hg Ho Hg Ho Hg Ho Hg", "substrate_atoms": 63, "positions_from_the_learned_potential_A": [[-6.06, 6.63, 7.16], [-4.04, 8.22, 7.07], [-8.08, 5.04, 7.53], [-6.06, 8.8, 8.58], [-6.06, 6.43, 9.61], [-4.04, 9.26, 10.13], [-8.08, 4.87, 10.3], [-6.06, 5.28, 11.93], [-4.04, 6.98, 12.05], [-6.06, 9.78, 12.68], [-6.06, 7.43, 13.62], [-6.06, 5.09, 14.56], [-4.04, 7.88, 15.19], [-6.06, 9.58, 15.31], [-6.05, 3.93, 16.94], [-8.12, 5.58, 17.1], [-6.05, 8.38, 17.48], [-6.07, 6.04, 18.54], [-6.13, 3.77, 19.71], [-4.02, 6.68, 20.08], [-6.07, 8.17, 19.89], [-0.0, 0.56, 7.16], [-8.08, 8.22, 7.07], [-0.0, 5.04, 7.53], [-0.0, 2.74, 8.58], [0.0, 0.36, 9.61], [-8.08, 9.26, 10.13], [0.0, 4.87, 10.3], [-8.08, 11.34, 11.93], [-8.08, 6.98, 12.05], [-0.0, 3.71, 12.68], [-0.0, 1.36, 13.62], [-8.08, 11.15, 14.56], [-8.08, 7.88, 15.19], [0.0, 3.52, 15.31], [-8.11, 9.97, 16.95], [0.02, 5.6, 17.1], [-0.02, 2.32, 17.72], [-8.06, 12.08, 18.74], [-8.09, 9.69, 19.61], [-7.98, 6.53, 20.24], [-0.03, 2.04, 20.29], [-2.02, 6.63, 7.16], [-2.02, 2.15, 7.07], [-4.04, 5.04, 7.53], [-4.04, 2.74, 8.58], [-2.02, 6.43, 9.61], [-2.02, 3.19, 10.13], [-4.04, 4.87, 10.3], [-2.02, 5.28, 11.93], [0.0, 6.98, 12.05], [-4.04, 3.71, 12.68], [-2.02, 7.43, 13.62], [-2.02, 5.09, 14.56], [-2.02, 1.81, 15.19], [-4.04, 3.52, 15.31], [-1.99, 3.91, 16.99], [-4.02, 5.59, 17.06], [-2.01, 8.47, 17.71], [-2.03, 6.09, 18.59], [-1.97, 3.82, 19.78], [-0.09, 6.52, 20.14], [-1.99, 8.37, 20.28], [-3.98, 5.13, 33.25], [-2.97, 8.17, 33.18], [-1.96, 6.64, 30.5], [-4.99, 6.65, 30.61], [-3.97, 5.12, 27.87], [-2.96, 8.16, 27.87], [-1.91, 6.61, 25.3], [-4.94, 6.42, 24.99], [-4.19, 4.55, 22.29], [-2.93, 7.65, 22.73], [-6.0, 8.16, 33.25], [-7.01, 5.14, 33.18], [-6.0, 3.6, 30.5], [-7.01, 9.69, 30.61], [-5.99, 8.16, 27.87], [-7.0, 5.12, 27.87], [-4.06, 9.53, 25.22], [-7.06, 9.91, 25.02], [-5.87, 8.23, 22.4], [-7.09, 5.16, 22.82], [-8.02, 11.2, 33.25], [-9.03, 8.17, 33.18], [-8.02, 6.64, 30.5], [-0.95, 0.58, 30.61], [-8.02, 11.19, 27.87], [-9.03, 8.16, 27.87], [-7.94, 6.79, 25.25], [1.14, 6.59, 25.17], [-8.1, 11.44, 22.22], [-8.98, 8.36, 22.73], [-1.96, 2.1, 33.25], [-0.95, 5.14, 33.18], [0.07, 3.6, 30.5], [-2.97, 3.62, 30.61], [-1.95, 2.09, 27.87], [-0.94, 5.12, 27.87], [0.04, 3.61, 25.26], [-3.04, 3.64, 25.28], [-1.9, 2.22, 22.6], [-1.04, 5.19, 22.73]], "relaxed_positions_A": [[-6.06, 6.63, 7.16], [-4.04, 8.22, 7.07], [-8.08, 5.04, 7.53], [-6.06, 8.8, 8.58], [-6.06, 6.43, 9.61], [-4.04, 9.26, 10.13], [-8.08, 4.87, 10.3], [-6.06, 5.28, 11.93], [-4.04, 6.98, 12.05], [-6.06, 9.78, 12.68], [-6.06, 7.43, 13.62], [-6.06, 5.09, 14.56], [-4.04, 7.88, 15.19], [-6.06, 9.58, 15.31], [-6.04, 3.94, 16.95], [-8.12, 5.58, 17.1], [-6.05, 8.38, 17.49], [-6.07, 6.04, 18.57], [-6.12, 3.74, 19.68], [-4.0, 6.67, 20.09], [-6.08, 8.15, 19.9], [-0.0, 0.56, 7.16], [-8.08, 8.22, 7.07], [-0.0, 5.04, 7.53], [-0.0, 2.74, 8.58], [0.0, 0.36, 9.61], [-8.08, 9.26, 10.13], [0.0, 4.87, 10.3], [-8.08, 11.34, 11.93], [-8.08, 6.98, 12.05], [0.0, 3.71, 12.68], [0.0, 1.36, 13.62], [-8.08, 11.15, 14.56], [-8.08, 7.88, 15.19], [0.0, 3.52, 15.31], [-8.11, 9.98, 16.97], [0.02, 5.61, 17.08], [-0.03, 2.33, 17.75], [-8.07, 12.08, 18.72], [-8.08, 9.69, 19.62], [-7.99, 6.5, 20.26], [-0.02, 2.0, 20.3], [-2.02, 6.63, 7.16], [-2.02, 2.15, 7.07], [-4.04, 5.04, 7.53], [-4.04, 2.74, 8.58], [-2.02, 6.43, 9.61], [-2.02, 3.19, 10.13], [-4.04, 4.87, 10.3], [-2.02, 5.28, 11.93], [0.0, 6.98, 12.05], [-4.04, 3.71, 12.68], [-2.02, 7.43, 13.62], [-2.02, 5.09, 14.56], [-2.02, 1.81, 15.19], [-4.04, 3.52, 15.31], [-2.0, 3.9, 16.99], [-4.02, 5.6, 17.06], [-2.0, 8.49, 17.74], [-2.02, 6.08, 18.57], [-1.95, 3.8, 19.77], [-0.1, 6.47, 20.14], [-1.97, 8.36, 20.31], [-3.99, 5.15, 33.14], [-2.98, 8.19, 33.07], [-1.96, 6.66, 30.39], [-4.99, 6.67, 30.5], [-3.98, 5.14, 27.77], [-2.97, 8.18, 27.77], [-1.88, 6.66, 25.27], [-4.9, 6.35, 24.87], [-4.21, 4.53, 22.23], [-2.94, 7.64, 22.73], [-6.01, 8.18, 33.14], [-7.02, 5.16, 33.07], [-6.0, 3.62, 30.39], [-7.01, 9.71, 30.5], [-6.0, 8.18, 27.77], [-7.01, 5.14, 27.77], [-4.07, 9.49, 25.13], [-7.07, 9.91, 24.96], [-5.9, 8.22, 22.36], [-7.11, 5.15, 22.83], [-8.03, 11.22, 33.14], [-9.04, 8.19, 33.07], [-8.02, 6.66, 30.39], [-0.95, 0.61, 30.5], [-8.02, 11.21, 27.77], [-9.03, 8.18, 27.77], [-7.89, 6.78, 25.21], [1.18, 6.54, 25.05], [-8.1, 11.43, 22.23], [-9.0, 8.34, 22.75], [-1.97, 2.12, 33.14], [-0.96, 5.16, 33.07], [0.06, 3.62, 30.39], [-2.97, 3.64, 30.5], [-1.96, 2.11, 27.77], [-0.95, 5.14, 27.77], [0.02, 3.58, 25.22], [-3.05, 3.69, 25.18], [-1.92, 2.2, 22.55], [-1.05, 5.18, 22.79]], "largest_force_eV_per_A": 0.024}, "run_times": ["structure search with the learned potential PET-MAD and D3 (103 atoms): 186 s on 16 vCPUs (AMD EPYC).", "r²SCAN+rVV10 relaxation of a slab in our DFT code, 3 runs (40 to 103 atoms): 99 to 468 s each on 16 vCPUs (AMD EPYC, Intel Xeon).", "r²SCAN+rVV10 single point of a slab in our DFT code, 3 runs (40 to 103 atoms): 123 to 622 s each on 16 vCPUs (AMD EPYC, Intel Xeon)."]}